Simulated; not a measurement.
{"series": "Ions by the loss of Cl from GeCl₄₋ₙ(OH)ₙ, in the gas", "what_changes": "the number of Cl ligands that OH replaces, n", "about": "These values are gathered from the members' own records, and the series may have further members that aren't given here. A pair of members is compared in the methods that have both. The methods disagree on it if two put it in opposite orders, each by more than any stated margin, and it's otherwise too close to tell if one is within that margin. Signs are counted likewise. A percentage is null where the mean size is within the margin. Agreement between methods doesn't show that they're right.", "quantities": [{"quantity": "the threshold at 0 K of dissociative attachment, with the electron on what is lost, in eV", "methods_and_checks": ["A threshold is the least energy that an electron has to bring for the parts at rest, with no barrier or resonance calculated, and a negative one means that the step gives out energy. Single points in PySCF, in a triple-zeta basis with diffuse functions (quadruple zeta for CCSD(T)), on ωB97X-D3(BJ) structures, with a shared spin–orbit shift and, unless the value is vertical, zero-point energy. A member may never have been made. Each ion has the lowest form that any start reached. Other isomers weren't searched for, and may lie lower. Thresholds of attachment aren't checked against measurements."], "members": [{"member": "e⁻ + GeCl4 → GeCl3 + Cl⁻", "ωB97M-V": 0.18, "PBE0-D3(BJ)": 0.19, "r²SCAN-D4": 0.11, "B2GP-PLYP-D3(BJ)": 0.25, "CCSD(T)": 0.31}, {"member": "e⁻ + GeCl3(OH) → GeCl2(OH) + Cl⁻", "ωB97M-V": 0.28, "PBE0-D3(BJ)": 0.29, "r²SCAN-D4": 0.21, "B2GP-PLYP-D3(BJ)": 0.35, "CCSD(T)": 0.41}, {"member": "e⁻ + GeCl2(OH)2 → GeCl(OH)2 + Cl⁻", "ωB97M-V": 0.38, "PBE0-D3(BJ)": 0.4, "r²SCAN-D4": 0.31, "B2GP-PLYP-D3(BJ)": 0.45, "CCSD(T)": 0.52}, {"member": "e⁻ + GeCl(OH)3 → Ge(OH)3 + Cl⁻", "ωB97M-V": 0.51, "PBE0-D3(BJ)": 0.53, "r²SCAN-D4": 0.45, "B2GP-PLYP-D3(BJ)": 0.58, "CCSD(T)": 0.66}], "agreement": {"margin": 0.05, "all methods": {"on_each_member's_sign": {"agree": 4, "disagree": 0}, "on_each_pair's_order": {"agree": 6, "disagree": 0}}, "PBE0-D3(BJ) against ωB97M-V": {"on_each_member's_sign": {"agree": 4, "disagree": 0}, "on_each_pair's_order": {"agree": 6, "disagree": 0}, "mean_difference": 0.015, "mean_absolute_difference_as_percent_of_the_mean_size": 4.4, "mean_absolute_difference_in_changes_between_members_as_percent_of_their_mean_size": 3.7}, "r²SCAN-D4 against ωB97M-V": {"on_each_member's_sign": {"agree": 4, "disagree": 0}, "on_each_pair's_order": {"agree": 6, "disagree": 0}, "mean_difference": -0.0675, "mean_absolute_difference_as_percent_of_the_mean_size": 20.0, "mean_absolute_difference_in_changes_between_members_as_percent_of_their_mean_size": 2.8}, "B2GP-PLYP-D3(BJ) against ωB97M-V": {"on_each_member's_sign": {"agree": 4, "disagree": 0}, "on_each_pair's_order": {"agree": 6, "disagree": 0}, "mean_difference": 0.07, "mean_absolute_difference_as_percent_of_the_mean_size": 20.7, "mean_absolute_difference_in_changes_between_members_as_percent_of_their_mean_size": 0.0}, "CCSD(T) against ωB97M-V": {"on_each_member's_sign": {"agree": 4, "disagree": 0}, "on_each_pair's_order": {"agree": 6, "disagree": 0}, "mean_difference": 0.138, "mean_absolute_difference_as_percent_of_the_mean_size": 40.7, "mean_absolute_difference_in_changes_between_members_as_percent_of_their_mean_size": 6.4}}}, {"quantity": "the threshold at 0 K of dissociative ionisation, in eV", "methods_and_checks": ["A threshold is the least energy that an electron has to bring for the parts at rest, with no barrier or resonance calculated, and a negative one means that the step gives out energy. Single points in PySCF, in a triple-zeta basis with diffuse functions (quadruple zeta for CCSD(T)), on ωB97X-D3(BJ) structures, with a shared spin–orbit shift and, unless the value is vertical, zero-point energy. A member may never have been made. Each ion has the lowest form that any start reached. Other isomers weren't searched for, and may lie lower. The check that follows covers only the members that are marked as within it. On 16 measured thresholds of dissociative ionisation (of halomethanes, three hydrides and three carbonyls), ωB97M-V is off by a mean of 0.25 eV (2.1%), which passes the limit of 3% that was set beforehand, as do its trends."], "members": [{"member": "e⁻ + GeCl4 → GeCl3⁺ + Cl + 2 e⁻", "ωB97M-V": 12.26, "PBE0-D3(BJ)": 12.24, "r²SCAN-D4": 12.28, "B2GP-PLYP-D3(BJ)": 12.22, "CCSD(T)": 12.27}, {"member": "e⁻ + GeCl3(OH) → GeCl2(OH)⁺ + Cl + 2 e⁻", "ωB97M-V": 12.1, "PBE0-D3(BJ)": 12.09, "r²SCAN-D4": 12.13, "B2GP-PLYP-D3(BJ)": 12.06, "CCSD(T)": 12.12}, {"member": "e⁻ + GeCl2(OH)2 → GeCl(OH)2⁺ + Cl + 2 e⁻", "ωB97M-V": 11.95, "PBE0-D3(BJ)": 11.94, "r²SCAN-D4": 11.99, "B2GP-PLYP-D3(BJ)": 11.9, "CCSD(T)": 11.97}, {"member": "e⁻ + GeCl(OH)3 → Ge(OH)3⁺ + Cl + 2 e⁻", "ωB97M-V": 11.78, "PBE0-D3(BJ)": 11.77, "r²SCAN-D4": 11.82, "B2GP-PLYP-D3(BJ)": 11.73, "CCSD(T)": 11.8}], "agreement": {"margin": 0.05, "all methods": {"on_each_member's_sign": {"agree": 4, "disagree": 0}, "on_each_pair's_order": {"agree": 6, "disagree": 0}}, "PBE0-D3(BJ) against ωB97M-V": {"on_each_member's_sign": {"agree": 4, "disagree": 0}, "on_each_pair's_order": {"agree": 6, "disagree": 0}, "mean_difference": -0.0125, "mean_absolute_difference_as_percent_of_the_mean_size": 0.1, "mean_absolute_difference_in_changes_between_members_as_percent_of_their_mean_size": 1.9}, "r²SCAN-D4 against ωB97M-V": {"on_each_member's_sign": {"agree": 4, "disagree": 0}, "on_each_pair's_order": {"agree": 6, "disagree": 0}, "mean_difference": 0.0325, "mean_absolute_difference_as_percent_of_the_mean_size": 0.3, "mean_absolute_difference_in_changes_between_members_as_percent_of_their_mean_size": 4.4}, "B2GP-PLYP-D3(BJ) against ωB97M-V": {"on_each_member's_sign": {"agree": 4, "disagree": 0}, "on_each_pair's_order": {"agree": 6, "disagree": 0}, "mean_difference": -0.045, "mean_absolute_difference_as_percent_of_the_mean_size": 0.4, "mean_absolute_difference_in_changes_between_members_as_percent_of_their_mean_size": 2.5}, "CCSD(T) against ωB97M-V": {"on_each_member's_sign": {"agree": 4, "disagree": 0}, "on_each_pair's_order": {"agree": 6, "disagree": 0}, "mean_difference": 0.0175, "mean_absolute_difference_as_percent_of_the_mean_size": 0.1, "mean_absolute_difference_in_changes_between_members_as_percent_of_their_mean_size": 1.9}}}, {"quantity": "the threshold at 0 K of dissociative attachment, with the electron on what remains, in eV", "methods_and_checks": ["A threshold is the least energy that an electron has to bring for the parts at rest, with no barrier or resonance calculated, and a negative one means that the step gives out energy. Single points in PySCF, in a triple-zeta basis with diffuse functions (quadruple zeta for CCSD(T)), on ωB97X-D3(BJ) structures, with a shared spin–orbit shift and, unless the value is vertical, zero-point energy. A member may never have been made. Each ion has the lowest form that any start reached. Other isomers weren't searched for, and may lie lower. Thresholds of attachment aren't checked against measurements."], "members": [{"member": "e⁻ + GeCl4 → GeCl3⁻ + Cl", "ωB97M-V": -0.1, "PBE0-D3(BJ)": -0.03, "r²SCAN-D4": -0.03, "B2GP-PLYP-D3(BJ)": -0.05, "CCSD(T)": -0.01}, {"member": "e⁻ + GeCl3(OH) → GeCl2(OH)⁻ + Cl", "ωB97M-V": 0.29, "PBE0-D3(BJ)": 0.4, "r²SCAN-D4": 0.4, "B2GP-PLYP-D3(BJ)": 0.36, "CCSD(T)": 0.4}, {"member": "e⁻ + GeCl2(OH)2 → GeCl(OH)2⁻ + Cl", "ωB97M-V": 0.84, "PBE0-D3(BJ)": 0.97, "r²SCAN-D4": 0.97, "B2GP-PLYP-D3(BJ)": 0.92, "CCSD(T)": 0.95}, {"member": "e⁻ + GeCl(OH)3 → Ge(OH)3⁻ + Cl", "ωB97M-V": 1.55, "PBE0-D3(BJ)": 1.68, "r²SCAN-D4": 1.68, "B2GP-PLYP-D3(BJ)": 1.63, "CCSD(T)": 1.66}], "agreement": {"margin": 0.05, "all methods": {"on_each_member's_sign": {"agree": 3, "disagree": 0, "too_close_to_tell": 1}, "on_each_pair's_order": {"agree": 6, "disagree": 0}}, "PBE0-D3(BJ) against ωB97M-V": {"on_each_member's_sign": {"agree": 3, "disagree": 0, "too_close_to_tell": 1}, "on_each_pair's_order": {"agree": 6, "disagree": 0}, "mean_difference": 0.11, "mean_absolute_difference_as_percent_of_the_mean_size": 15.8, "mean_absolute_difference_in_changes_between_members_as_percent_of_their_mean_size": 3.6}, "r²SCAN-D4 against ωB97M-V": {"on_each_member's_sign": {"agree": 3, "disagree": 0, "too_close_to_tell": 1}, "on_each_pair's_order": {"agree": 6, "disagree": 0}, "mean_difference": 0.11, "mean_absolute_difference_as_percent_of_the_mean_size": 15.8, "mean_absolute_difference_in_changes_between_members_as_percent_of_their_mean_size": 3.6}, "B2GP-PLYP-D3(BJ) against ωB97M-V": {"on_each_member's_sign": {"agree": 3, "disagree": 0, "too_close_to_tell": 1}, "on_each_pair's_order": {"agree": 6, "disagree": 0}, "mean_difference": 0.07, "mean_absolute_difference_as_percent_of_the_mean_size": 10.1, "mean_absolute_difference_in_changes_between_members_as_percent_of_their_mean_size": 1.8}, "CCSD(T) against ωB97M-V": {"on_each_member's_sign": {"agree": 3, "disagree": 0, "too_close_to_tell": 1}, "on_each_pair's_order": {"agree": 6, "disagree": 0}, "mean_difference": 0.105, "mean_absolute_difference_as_percent_of_the_mean_size": 15.1, "mean_absolute_difference_in_changes_between_members_as_percent_of_their_mean_size": 1.1}}}]}